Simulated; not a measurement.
{"formula": "RhSbTe", "space_group": "P2_13", "property": "elastic stiffness", "method": {"name": "r²SCAN, from the stresses under strains of about 1% with the atoms relaxed, at 0 K", "program": "dft", "known_error": "In our tests of r²SCAN on semiconductors and insulators without moments, the bulk modulus was typically 6% from the measured one (167 crystals), and the shear modulus 4%, mostly too high (57)."}, "notes": ["The constants are the independent ones, in Voigt's notation.", "The first three moduli are a polycrystal's, as Hill's means of Reuss's and Voigt's bounds, and they give the sound speeds and the Debye temperature. The hydrostatic bulk modulus is a single crystal's, in the limit of zero pressure. The minimum conductivity is Cahill's estimate of what vibrations alone would carry in the same solid fully disordered, at high temperature, and isn't the crystal's.", "An elastically stable crystal can still have unstable vibrations.", "The values leave out spin–orbit coupling."], "caution": "The crystal's structure or ground state is in some doubt; see the notes after the results.", "structure": {"cell": {"a": 6.448}, "sites": [["Rh", "4a", 0.0021, 0.0021, 0.0021], ["Sb", "4a", 0.6266, 0.6266, 0.6266], ["Te", "4a", 0.3738, 0.3738, 0.3738]], "relaxed_in": "r²SCAN", "starting_structure": "a calculated one from the Materials Project"}, "values": {"bulk_modulus_GPa": 113, "shear_modulus_GPa": 72.7, "young_modulus_GPa": 180, "poisson_ratio": 0.24, "elastically_stable": true, "elastic_constants_GPa": {"C11": 236, "C12": 52.2, "C44": 62.2}, "density_g_per_cm3": 8.73, "hydrostatic_bulk_modulus_GPa": 113, "bulk_modulus_bounds_GPa": [113, 113], "shear_modulus_bounds_GPa": [71.4, 74.0], "universal_anisotropy_index": 0.18, "bulk_over_shear_modulus": 1.56, "young_moduli_along_x_y_z_GPa": [217, 217, 217], "linear_compressibilities_along_x_y_z_per_TPa": [2.94, 2.94, 2.94], "longitudinal_sound_speed_km_per_s": 4.91, "transverse_sound_speed_km_per_s": 2.89, "mean_sound_speed_km_per_s": 3.2, "debye_temperature_K": 338, "minimum_lattice_thermal_conductivity_W_per_m_K": 0.75}, "measured": ["Measured on RhSbTe (pyrite type): density 8.96 g/cm³ (298 K, X-ray density)."], "ground_state": {"method": "r²SCAN", "program": "dft", "energy_above_hull_meV_per_atom": 0, "magnetic_order": "none"}, "notes_on_the_results": {"notes": ["The remaining notes are on the crystal's structure and ground state.", "Without spin–orbit coupling, a narrow gap in r²SCAN of a compound of Sb, Te, Hg or Tl can be too wide as well as too narrow."]}, "run_times": {"this_property": ["r²SCAN relaxation in a fixed cell for the elastic constants, 2 runs (12 atoms, 250 k-points, 4 steps): 47 to 48 s each on 16 vCPUs (AMD EPYC)."]}}